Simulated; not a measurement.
{"formula": "La2CoIn", "space_group": "P4/mmm", "property": "magnetic ground state among collinear orders", "method": {"name": "r²SCAN", "program": "dft", "known_error": "On metals of V to Ni other than oxides and halides in our tests, it told rightly whether a magnet has a net moment or is an antiferromagnet in 82 of 96, made strong magnets' net moments 14% too large on average, and gave moments to 13 of 22 that have no magnetic order. Its competing phases and elements may have used any of our builds. Put on one zero, their energies agreed within 0.13 meV per atom in nine of ten, but about one magnetic run in fifty ended in another state."}, "notes": ["The moments are spins alone, and a site's is that within a sphere whose radius is about 0.4 of its atom's shortest bond.", "Moments that are too large can reverse the polarisation's sign, as they do in iron.", "r²SCAN puts the magnetic metals Cr, Fe and Co too low in energy beside many of their compounds, so one that has been made can seem unstable, most of all where that element is among its competing phases.", "In our tests r²SCAN made most magnetic metals' net moments too large, a few by over half. A weak moment can be several times too large, and even a large one may not be real."], "caution": "Some of these results are doubtful; see the notes after them.", "values": {"magnetic_order": "ferromagnetic", "kind_of_order_is_decided_in_this_method": true, "net_moment_μB_per_formula_unit": 0.86, "magnetisation_T": 0.093, "site_moments_μB": {"La": -0.17, "Co": 1.67, "In": 0.04}, "spin_polarisation_at_fermi_level_percent": -7, "list_of_orders": [{"order": "parallel spins", "energy_meV_per_magnetic_atom": 0}, {"order": "spins opposed in none of the Co–Co pairs at 3.70 Å and half at 7.92 Å", "energy_meV_per_magnetic_atom": 22}, {"order": "spins opposed in none of the Co–Co pairs at 3.70 Å and all at 7.92 Å", "energy_meV_per_magnetic_atom": 27}, {"order": "spins opposed in half of the Co–Co pairs at 3.70 Å and all at 7.92 Å", "energy_meV_per_magnetic_atom": 89}, {"order": "spins opposed in all of the Co–Co pairs at 3.70 Å and all at 7.92 Å", "energy_meV_per_magnetic_atom": 174}]}, "structure": {"cell": {"a": 3.702, "c": 7.904}, "sites": [["La", "2g", 0, 0, 0.2172], ["Co", "1c", 0.5, 0.5, 0], ["In", "1d", 0.5, 0.5, 0.5]], "relaxed_in": "r²SCAN", "starting_structure": "a guess, made by putting other elements into a structure that a learned potential had relaxed, and scaling its cell"}, "ground_state": {"method": "r²SCAN", "program": "dft", "energy_above_hull_meV_per_atom": 93}, "notes_on_the_results": {"notes": ["By their coarse meshes of k-points, the list's energies can be several meV off.", "The polarisation is averaged over about 0.1 eV, and is negative since it favours the minority spin.", "This is the lowest state found from eight collinear starts. The list's distances and energies, per Co, are from rougher runs with fewer k-points, on the structure relaxed from parallel spins. With the two compared states relaxed and with the full k-points, the best other state (spins opposed in none of the pairs at 3.70 Å and all at 7.92 Å) lies 22 meV per Co higher. The list leaves out further states, from +95 up."]}}